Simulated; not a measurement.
{"material": "amorphous In₆₁Zn₃₀Sn₉ oxide", "family": "amorphous oxide semiconductors", "design": {"base": "In", "second": "Sn", "second_percent": 9, "third": "Zn", "third_percent": 30, "fourth": null, "fourth_percent": 0}, "nominal_atomic_percent": {"In": 25.47, "O": 58.25, "Sn": 3.76, "Zn": 12.53}, "method": "One cell of this glass, which learned potentials quenched from the melt and DFT then relaxed. One cell's values scatter about the glass's. Springs kept the hot anions from pairing. So fast a quench leaves more disorder than a real glass has, and the composition may really crystallise or unmix. VASP then calculated the cells in r²SCAN+rVV10 at one k-point, without spin. A cell counts as relaxed if no force is over 0.15 eV/Å. A learned potential proposes how the ions follow a strain or a field, and directions in which it slides are pinned. That can leave one cell's modulus a fifth too high. The moduli are Voigt's averages, an upper bound. Neighbours are counted within 1.32 times the cation's usual distance to its three nearest anions, and their means are over the cations. The mean bond length averages each kind of bond's median. The formation energy is from the elements' crystals and molecules, whose runs had their own cutoff and k-meshes, with no correction. The electrons' responses are plain r²SCAN's. ε∞ is from our DFT code, by perturbation theory on a 3×3×3 mesh, with the cells as VASP had relaxed them. The ions' part of κ is VASP's, with Born charges from a finite field at one k-point. The spectrum is VASP's, of independent electrons on a 3×3×3 mesh, with the empty bands raised by HSE06's shift. Tauc's line is fitted where α is 30,000 to 200,000 per cm, and no gap is given where it ends well below the cells' lowest transitions. The index is at 633 nm, from our DFT code's ε∞, with that spectrum's dispersion.", "check_against_measurements": {"summary": "Against measurements on dense films and bulk glasses of oxides and oxynitrides, this method's mean error, and its root-mean-square error in a change, were: density 1% low and 5% (45 cases); Young's modulus 18% low and 21% (29 cases); index 1% high and 3% (34 cases); dielectric constant κ 3% low and 37% (76 cases); Tauc gap 13% low and 23% (31 cases, and 1 with no value). Over amorphous materials of all sorts, they were 1% high and 2% for 50 bond lengths, and 1% high and 13% for 53 coordination numbers. No formation energy or thermal conductivity was compared. Those cases had ε∞ from VASP's finite field at one k-point, so the index and κ with our DFT code's ε∞ haven't been compared with measurements.", "properties": {"density": {"bar": "met", "least_change_taken_as_resolved": "12%"}, "Young's modulus": {"bar": "missed, with an error in a change of 21% (23% among films), against a bar of 11% and 64% for predicting no change", "least_change_taken_as_resolved": "26%"}, "refractive index": {"bar": "missed, with an error in a change of 4.1% among films, against a bar of 3.5% and 19% for predicting no change", "least_change_taken_as_resolved": "7%"}, "dielectric constant κ": {"bar": "missed, with an error in a change of 37% (45% among films), against a bar of 15% and 90% for predicting no change", "least_change_taken_as_resolved": "57%"}, "mean bond length": {"bar": "missed, with an error in a change of 2.7% among films, against a bar of 2% and 22% for predicting no change", "least_change_taken_as_resolved": "4%"}, "mean coordination number": {"bar": "missed, with an error in a change of 13% (15% among films), against a bar of 10% and 69% for predicting no change", "least_change_taken_as_resolved": "17%"}}}, "atoms_in_the_cell": {"In": 26, "O": 59, "Sn": 4, "Zn": 12}, "density_g_per_cm3": 6.63, "youngs_modulus_gpa": 97.498, "mean_coordination": 5.31, "mean_bond_length_angstrom": 2.118, "formation_energy_ev_per_atom": -1.709, "static_dielectric_constant": 16.687, "refractive_index": 2.231, "bulk_modulus_gpa": 104.844, "shear_modulus_gpa": 36.244, "electronic_dielectric_constant": 4.599, "hse06_gap_between_levels_at_gamma_ev": 1.835, "failures": [], "structure_from_the_learned_potential": {"cubic_cell_side_angstrom": 10.95, "positions_angstrom": {"In": [[8.302, 9.48, 3.07], [0.002, 9.622, 5.664], [6.904, 1.576, 4.669], [2.96, 5.113, 7.957], [6.696, 10.866, 8.575], [1.724, 5.292, 4.548], [4.149, 1.526, 10.742], [3.52, 10.742, 5.645], [10.649, 3.352, 9.54], [1.793, 9.867, 8.51], [5.812, 7.593, 8.065], [10.768, 5.822, 7.298], [1.13, 8.678, 2.879], [1.089, 3.694, 1.467], [9.076, 8.535, 7.984], [3.652, 2.128, 2.84], [7.762, 4.226, 7.091], [3.761, 8.62, 10.709], [9.317, 0.37, 10.121], [9.656, 3.885, 4.407], [6.19, 6.234, 4.492], [1.445, 2.208, 6.384], [3.643, 5.911, 2.286], [3.301, 7.774, 5.459], [8.543, 6.062, 9.919], [9.606, 5.998, 1.979]], "O": [[9.163, 10.488, 1.424], [10.583, 4.9, 0.338], [2.152, 7.874, 9.65], [8.46, 2.595, 5.709], [8.653, 9.227, 9.883], [3.308, 9.149, 7.179], [4.63, 9.443, 4.403], [2.576, 1.397, 4.477], [10.316, 1.986, 0.124], [7.118, 9.295, 7.308], [0.664, 10.781, 2.456], [0.573, 3.906, 5.604], [2.287, 7.08, 3.468], [0.279, 10.232, 10.387], [4.612, 5.932, 8.891], [5.735, 5.471, 2.552], [1.885, 9.379, 4.851], [1.1, 4.984, 8.911], [4.654, 7.527, 1.29], [5.382, 2.801, 3.749], [6.374, 4.589, 5.658], [7.61, 10.582, 4.686], [10.194, 7.721, 6.423], [10.346, 7.004, 9.251], [10.718, 5.758, 3.705], [10.876, 0.8, 5.473], [2.763, 0.915, 7.325], [5.24, 3.173, 0.616], [2.285, 1.933, 0.995], [7.164, 0.387, 10.623], [10.815, 9.945, 7.714], [9.176, 4.463, 8.641], [5.361, 1.086, 6.155], [4.595, 0.603, 1.706], [2.721, 9.389, 1.537], [5.377, 7.504, 6.053], [3.667, 3.274, 9.256], [0.123, 2.136, 7.989], [5.584, 8.871, 9.72], [1.914, 6.281, 6.501], [3.381, 3.549, 6.55], [9.194, 5.327, 5.958], [2.292, 5.39, 0.645], [0.159, 7.555, 1.164], [6.514, 9.554, 1.904], [2.576, 4.02, 2.958], [6.153, 3.374, 8.234], [7.622, 1.865, 2.56], [10.157, 8.738, 3.859], [8.49, 0.901, 8.286], [2.937, 10.694, 10.177], [4.997, 0.885, 8.99], [3.967, 5.722, 4.596], [6.826, 5.298, 10.777], [10.74, 2.69, 2.884], [7.616, 7.701, 4.191], [7.699, 6.745, 8.162], [8.333, 4.623, 2.899], [8.323, 7.229, 0.872]], "Sn": [[5.399, 4.287, 9.878], [4.472, 2.177, 7.615], [1.592, 10.947, 0.74], [0.963, 6.469, 10.498]], "Zn": [[9.947, 8.899, 0.402], [4.592, 9.525, 2.465], [0.732, 1.185, 3.765], [6.581, 0.649, 1.492], [6.654, 3.692, 2.281], [9.602, 1.37, 6.86], [7.048, 9.299, 0.064], [6.434, 6.718, 1.21], [9.368, 6.999, 4.801], [6.431, 9.187, 5.401], [4.641, 3.97, 5.11], [9.443, 1.508, 1.903]]}}, "structure_relaxed_by_dft": {"cubic_cell_side_angstrom": 10.913, "positions_angstrom": {"In": [[8.274, 9.431, 3.038], [10.905, 9.579, 5.624], [6.889, 1.578, 4.659], [2.956, 5.125, 7.93], [6.693, 10.845, 8.539], [1.722, 5.27, 4.539], [4.139, 1.513, 10.709], [3.524, 10.712, 5.629], [10.646, 3.33, 9.5], [1.779, 9.869, 8.448], [5.79, 7.589, 8.037], [10.725, 5.756, 7.238], [1.143, 8.658, 2.849], [1.062, 3.676, 1.455], [9.054, 8.476, 7.957], [3.639, 2.126, 2.806], [7.729, 4.154, 7.084], [3.732, 8.608, 10.645], [9.283, 0.404, 10.095], [9.607, 3.868, 4.401], [6.189, 6.164, 4.496], [1.444, 2.212, 6.374], [3.627, 5.878, 2.252], [3.3, 7.741, 5.444], [8.527, 5.996, 9.892], [9.574, 5.995, 1.976]], "O": [[9.129, 10.454, 1.402], [10.51, 4.891, 0.32], [2.132, 7.848, 9.58], [8.453, 2.561, 5.701], [8.603, 9.235, 9.821], [3.322, 9.116, 7.157], [4.62, 9.408, 4.384], [2.589, 1.416, 4.479], [10.341, 1.994, 0.161], [7.118, 9.274, 7.27], [0.643, 10.761, 2.438], [0.543, 3.937, 5.67], [2.287, 7.051, 3.433], [0.257, 10.208, 10.317], [4.594, 5.935, 8.899], [5.702, 5.461, 2.549], [1.885, 9.355, 4.827], [1.098, 4.953, 8.872], [4.625, 7.488, 1.239], [5.362, 2.768, 3.727], [6.33, 4.509, 5.659], [7.596, 10.551, 4.644], [10.181, 7.675, 6.39], [10.297, 6.982, 9.211], [10.691, 5.716, 3.691], [10.86, 0.803, 5.454], [2.752, 0.902, 7.311], [5.193, 3.179, 0.663], [2.274, 1.94, 0.98], [7.134, 0.433, 10.593], [10.745, 9.934, 7.667], [9.168, 4.422, 8.593], [5.36, 1.088, 6.15], [4.585, 0.591, 1.7], [2.7, 9.376, 1.51], [5.374, 7.449, 6.03], [3.64, 3.267, 9.252], [0.176, 2.055, 8.014], [5.557, 8.879, 9.673], [1.906, 6.283, 6.488], [3.347, 3.532, 6.553], [9.098, 5.308, 5.926], [2.274, 5.35, 0.62], [0.166, 7.528, 1.147], [6.489, 9.503, 1.889], [2.55, 4.001, 2.946], [6.124, 3.36, 8.251], [7.621, 1.869, 2.568], [10.126, 8.695, 3.811], [8.441, 1.004, 8.285], [2.91, 10.674, 10.119], [4.975, 0.859, 8.964], [3.937, 5.68, 4.609], [6.824, 5.244, 10.778], [10.709, 2.698, 2.903], [7.587, 7.661, 4.152], [7.66, 6.709, 8.158], [8.292, 4.626, 2.888], [8.295, 7.233, 0.863]], "Sn": [[5.36, 4.286, 9.881], [4.452, 2.167, 7.611], [1.555, 0.023, 0.71], [0.958, 6.448, 10.44]], "Zn": [[9.891, 8.85, 0.369], [4.573, 9.494, 2.447], [0.756, 1.192, 3.752], [6.57, 0.654, 1.506], [6.627, 3.682, 2.248], [9.599, 1.314, 6.859], [7.012, 9.279, 0.051], [6.42, 6.715, 1.221], [9.33, 6.969, 4.781], [6.421, 9.141, 5.369], [4.59, 3.913, 5.088], [9.436, 1.493, 1.923]]}}, "run_times": ["r²SCAN response to a field in our DFT code, 4 runs (100 to 103 atoms): 30 to 47 s each on one H100."]}